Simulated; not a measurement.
{"fragment": "CH3OH", "formula": "CH4O", "covered_by": "acac*, 3 in the cell, or 1.8 a nm²", "abbreviations": {"acac": "acetylacetonate, C5H7O2"}, "face": "Ru(10-15)", "about": "Part of a network of reactions for the thermal atomic layer deposition of Ru on itself. The slab was cut from the crystal at rev-vdW-DF2's lattice (a = 2.711, c = 4.276 Å), and is 7.2 Å thick, with its lowest 50% of atoms held. It has narrow (0001) terraces, between steps of both close-packed sorts. In rev-vdW-DF2's tests of this slab with Cl, CO and an adatom, a finer k-mesh than the energies' moved an energy of adsorption by up to 0.01 eV (0.6%), a wider cell (where the site was the same) by 0.01 eV (0.6%), and more held layers by 0.13 eV (7.0%), where the percentages are of those energies' mean size.", "method": "Plane-wave PAW DFT in our DFT code. rev-vdW-DF2 made the structures and vibrations, from starts that learned potentials proposed, and r²SCAN+rVV10, optB88-vdW and RPBE are single points on those structures. optB88-vdW is close kin to rev-vdW-DF2, so their agreement shows little. RPBE has no dispersion, so it binds large fragments too weakly, to the slab and to each other. A star marks what is adsorbed. Energies are electronic, with no zero-point energy unless they say so. PET-MAD ran with D3 dispersion. The slab is Ru100, with its lowest 50 atoms held, in a cell of 1.69 nm² by 25 Å, with a dipole correction. Its k-mesh is 2×2 shifted for structures and 2×2 shifted for energies, which are extrapolated from a Gaussian smearing of 0.2 eV. Each energy had a search for lower electronic states. rev-vdW-DF2's also tested for a magnet, and the other methods have spin only where it found one. In a bond or a structure the slab's atoms are marked (s) and the layer's (l), and z is from the slab's highest atom under the layer alone. Atoms count as bonded within 1.22 times the sum of their covalent radii plus 0.1 Å, and hollows of different stacking aren't told apart. Wavenumbers are with the slab held still, so by the reduced mass the stretch of a bond to one of its atoms is too low, by up to about half where that atom is much the lighter. The layer is held still too, so the stretch of a heavy atom's bond to one of its light atoms can be several times too low. The layer's copies are spectators, and whatever the equation names is added to them. Every structure has that same count, which stay whole on the slab but are arranged anew, and its energy is taken against the layer alone, as its own search arranged it, which needn't be the lowest way. What is added can squeeze the spectators into the rest of a small cell, which can cost more than on a wide face at this coverage. Only a metal atom that is added, bare or in a complex, may bond to spectators, and not if one of its ligands is their like. Any other bond to one counts as another species, and so as another step. Whether such a layer would form, or last at a process's temperature, isn't tested here.", "the_layer_alone_in_rev-vdW-DF2": {"copies_by_their_bonds": {"C to 1 Ru (×2); O to 1 Ru; O to 2 Ru": 1, "O to 2 Ru (×2)": 1, "C to 1 Ru (×2); O to 1 Ru (×2)": 1}}, "known_errors": ["Against 9 binding energies of H, O and small molecules on Ru, Rh and Ir, derived from measurements, the mean absolute error was 0.33 eV (29% of the mean size) in rev-vdW-DF2, 0.49 (43%) in r²SCAN+rVV10, 0.33 (29%) in optB88-vdW and 0.29 (25%) in RPBE. In rev-vdW-DF2, all of them were too strong. RPBE's error is mostly that of NH₃ and two alkanes, which it binds too weakly or not at all. In rev-vdW-DF2, 7 differences between them of over 0.2 eV (0.61 on average) were 25% off, and 100% had the right sign. So rev-vdW-DF2 missed our pass mark (0.2 eV and 25%, with differences under 50% off and 85% right in sign). Trends between faces are barely tested. No measured case had a halogen, a precursor or a large ligand, or was on Mo or a compound.", "That check is of clean faces. Among spectators only two values were checked, water's binding among O on Ru and CO's barrier to burning among O on Rh (with 0.44 of a layer, against the measured 0.5), and the mean absolute error was 0.18 eV (20% of the mean size) in rev-vdW-DF2, 0.33 (37%) in r²SCAN+rVV10, 0.18 (21%) in optB88-vdW and 0.27 (30%) in RPBE. These are too few for a pass.", "A lower arrangement may exist. A fragment that is no step's reactant has seldom had such a start.", "Of 161 random states and tops on covered faces, a search twice as long from another seed found one lower by over 0.1 eV for 29 (18%), by 1.12 eV at most, and only a higher one for 25. It found one for 1 of the 2 that had none.", "In 14 random cases with no spin in the narrower cells, VASP's r²SCAN+rVV10 gave the saddles' heights over their two ends within 0.008 eV of this program's on average (1.0% of their mean size), and 0.04 eV at worst."], "search": "The learned potential PET-MAD relaxed 66 starts, and then 48 changes to the lowest. Another learned potential relaxed the lowest again. DFT relaxed 4 of the proposed structures.", "reaction": "CH3OH(g) → CH3OH*", "its_energy_eV": {"covered": {"rev-vdW-DF2": -1.48, "r²SCAN+rVV10": -1.7, "optB88-vdW": -1.43, "RPBE": -0.51, "range": "1.19 eV, 93% of their mean size (0.27 eV without RPBE)", "signs": "agree"}, "clean": {"rev-vdW-DF2": -1.02, "r²SCAN+rVV10": -1.19, "optB88-vdW": -1.04, "RPBE": -0.41}}, "rise_from_the_clean_face_eV": {"rev-vdW-DF2": -0.46, "r²SCAN+rVV10": -0.51, "optB88-vdW": -0.39, "RPBE": -0.11, "range": "0.40 eV, 109% of their mean size (0.12 eV without RPBE)", "signs": "agree"}, "in_rev-vdW-DF2": {"bonded": "O to 1 Ru", "bonded_on_the_clean_face": "O to 1 Ru", "bonds_to_the_slab_Å": {"O5–Ru(s)": [2.2]}, "own_bonds_Å": {"C1–H2": 1.1, "C1–H3": 1.1, "C1–H4": 1.1, "C1–O5": 1.45, "O5–H6": 0.99}, "bader_charge_e": 0.07, "bader_charges_e": {"C1": 0.45, "H2": 0.04, "H3": 0.03, "H4": 0.02, "O5": -1.09, "H6": 0.61}, "work_function_eV": {"the_layer_alone": 4.04, "with_it": 4.08}, "wavenumbers_cm-1": "58 101 137 163 198 302 741 969 1096 1130 1377 1412 1430 1444 2928 3003 3037 3271", "to_the_nearest_spectators_Å": ["H6–O(l) 1.79", "H2–H(l) 2.67", "O5–H(l) 3.26"], "structure_Å": "C1 0.00 0.00 2.79; H2 0.97 0.25 2.33; H3 -0.67 0.86 2.71; H4 0.13 -0.28 3.84; O5 -0.64 -1.09 2.09; H6 -0.11 -1.92 2.22; Ru(s) -1.10 -0.96 -0.06; O(l) 0.63 -3.51 1.85; H(l) 3.15 -1.02 1.45; H(l) -3.03 -3.26 1.60"}, "notes": ["Some of the clean face's values are from a cell of another width."], "run_times": ["a search for a fragment's layers with the learned potential PET-MAD (240 atoms): 7,437 s on 16 vCPUs (AMD EPYC).", "anneals by molecular dynamics, and relaxations with a learned potential, and not DFT (142 atoms): 126 s on one shared H100.", "relaxations with a learned potential, and not DFT, 2 runs (142 to 148 atoms): 2 to 3 s each on one shared H100.", "rev-vdW-DF2 relaxation of a slab in our DFT code, 8 runs (142 to 148 atoms): 330 to 714 s each on 16 vCPUs (AMD EPYC, Intel Xeon).", "rev-vdW-DF2 single point on a slab in our DFT code, with a search for lower electronic states, 4 runs (142 to 148 atoms): 78 to 1,162 s each on 16 vCPUs (AMD EPYC, Intel Xeon).", "a search for a fragment's poses with the learned potential PET-MAD (106 atoms): 294 s on 16 vCPUs (Intel Xeon).", "a search for a fragment's poses among spectators with the learned potential PET-MAD (148 atoms): 1,062 s on 16 vCPUs (AMD EPYC).", "r²SCAN+rVV10 single point on a slab in our DFT code, with a search for lower electronic states, 2 runs (142 to 148 atoms): 632 to 1,121 s each on 16 vCPUs (Intel Xeon).", "optB88-vdW single point on a slab in our DFT code, with a search for lower electronic states, 2 runs (142 to 148 atoms): 156 to 242 s each on 16 vCPUs (Intel Xeon).", "RPBE single point on a slab in our DFT code, with a search for lower electronic states, 2 runs (142 to 148 atoms): 56 to 64 s each on 16 vCPUs (AMD EPYC).", "rev-vdW-DF2 force constants of an adsorbate by finite differences in our DFT code (148 atoms): 2,738 s on 16 vCPUs (Intel Xeon)."]}